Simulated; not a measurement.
{"material": "amorphous B₀.₆La₀.₄O₀.₉₁N₀.₃₉ on monolayer WSe₂", "family": "amorphous insulators on monolayer channels", "design": {"channel": "WSe2", "host": "B", "guest": "La", "share": 0.4, "nitrogen": 0.3}, "what": "one periodic stack of amorphous B₀.₆La₀.₄O₀.₉₁N₀.₃₉ and monolayer WSe₂, with two interfaces", "formula": "La24W12B36H8N24O58Se24", "method": "A stack is periodic, with one perfect trigonal prismatic sheet of 12 formula units between the two faces of a film of the insulator. The film was melted and quenched alone by the learned potential PET-MAD, with every mass set to 25 u, and four hydrogens on each face, which extra anions balance (two H₂O in an oxide). Restraints kept it within 21 Å, the anions apart, and each hydrogen on an anion near its face. That potential, with D3's dispersion, laid the sheet on the film and set the stack's height. Then r²SCAN+rVV10 relaxed its atoms for up to about eight steps at Γ, and r²SCAN at one other k-point lined up the sheet and the film's middle by the potentials at their atoms. The insulator's edges are medians over 6 cells of the glass alone, which PET-MAD quenched and r²SCAN relaxed. They are from PBE0 with 1/ε∞ of exact exchange, in one snapshot of PET-MAD's zero-point and 300 K vibrations. The sheet is cut from the 2H crystal, as r²SCAN+rVV10 relaxes that. Its edges are the free sheet's in HSE06, each moved as spin–orbit coupling moves r²SCAN's. The code is our DFT code, but for the crystal, the spin–orbit shifts and the glass's ε∞, which are VASP's.", "check_against_measurements": {"summary": "This method failed its check, against 20 barriers for holes by photoemission on MoS₂ and WS₂ of one or more layers. A change of insulator was 1.31 eV off (root mean square), where 0.5 was allowed and predicting no change gives 1.28. The values were 1.0 eV off, and the worst, one each of TiO₂ and ZnO, 2.5 eV. Three changes of channel on silica were 0.95 eV off, against 0.57. Six conduction edges by internal photoemission were from 0.4 eV too low to 1.4 eV too high. These figures are from before hydrogen was tethered to the anions in the melt. The channel's gap, which the barrier for electrons subtracts, is unchecked, as are the density, the permittivity and the bonds.", "properties": {}}, "caveats": ["The barriers rest on the dipoles of the film's faces, which the potential and the assumed amount of hydrogen set, and the standard errors leave that out. The potential feels no long-range field, and nothing keeps a film unpolarised. So a stack's barriers are for the film's middle, between faces whose own can differ by 2 eV. An insulator that is grown on a sheet may meet it quite differently, and its screening of the sheet's gap isn't included.", "A stack has a gap if r²SCAN gives it over 0.3 eV at its one k-point. The others are averaged in, and the mean is unsound if they are the majority.", "By our own rule, a cell is partly crystallised if its cations' strongest Bragg peak is over half a perfect crystal's. Glassy ones have 0.15 to 0.4 of it, and some lie between.", "The hybrid's gaps of these glasses can miss those of real films by about 2 eV either way. Silica's is 9.9 eV against a measured 8.9 (Afanas'ev and Stesmans, 2000).", "The quick quench leaves defects in some films, such as molecules of water, or silicon with under four anions."], "this_stack": {"electron_barrier_ev": 2.385, "hole_barrier_ev": 0.888, "r2scan_gap_at_one_k_point_ev": 1.629}, "mean_of_all_stacks": {"electron_barrier_ev": 2.305, "hole_barrier_ev": 0.961, "percent_with_a_gap": 100.0}, "partly_crystallised": false, "strongest_bragg_peak_of_the_cations": 0.18, "closest_pair_across_without_hydrogen": {"atoms": "Se–N", "angstrom": 3.12}, "hydrogens_on_no_anion": 0, "oxygens_with_two_or_more_hydrogens": 0, "quench_ps": 15.0, "structure_from_learned_potential": {"lattice_angstrom": [[11.424, 0.0, 0.0], [-5.712, 9.894, 0.0], [0.0, 0.0, 26.071]], "sites_fractional": [["W", 0.1549, 0.6651, 0.0541], ["Se", 0.8205, 0.3318, 0.9895], ["Se", 0.8197, 0.3296, 0.117], ["W", 0.3209, 0.9987, 0.0536], ["Se", 0.9852, 0.663, 0.9922], ["Se", 0.9868, 0.6656, 0.1174], ["W", 0.1536, 0.1647, 0.053], ["Se", 0.8205, 0.8312, 0.9896], ["Se", 0.8204, 0.8323, 0.1174], ["W", 0.3197, 0.4978, 0.0531], ["Se", 0.9874, 0.165, 0.9891], ["Se", 0.9879, 0.1651, 0.1171], ["W", 0.4867, 0.8317, 0.0536], ["Se", 0.1533, 0.4988, 0.9895], ["Se", 0.1543, 0.498, 0.117], ["W", 0.4868, 0.3308, 0.0534], ["Se", 0.1541, 0.9977, 0.9895], ["Se", 0.1546, 0.9995, 0.1174], ["W", 0.654, 0.6647, 0.0538], ["Se", 0.3208, 0.3315, 0.9891], ["Se", 0.3201, 0.3316, 0.1171], ["W", 0.8218, 0.9989, 0.0531], ["Se", 0.487, 0.6647, 0.9903], ["Se", 0.4867, 0.6645, 0.1173], ["W", 0.6532, 0.165, 0.053], ["Se", 0.3202, 0.8313, 0.9901], ["Se", 0.3211, 0.8324, 0.1177], ["W", 0.8187, 0.4961, 0.0543], ["Se", 0.4867, 0.1647, 0.9894], ["Se", 0.4876, 0.1652, 0.1173], ["W", 0.9876, 0.8332, 0.0538], ["Se", 0.6543, 0.4973, 0.9905], ["Se", 0.6525, 0.4974, 0.1178], ["W", 0.9873, 0.3312, 0.0533], ["Se", 0.6541, 0.998, 0.9895], ["Se", 0.6549, 0.9987, 0.1167], ["O", 0.1357, 0.1593, 0.6608], ["La", 0.7331, 0.2592, 0.5287], ["O", 0.8154, 0.1311, 0.5747], ["N", 0.5494, 0.9623, 0.244], ["B", 0.7514, 0.2314, 0.2946], ["O", 0.9101, 0.5256, 0.2288], ["O", 0.9021, 0.5547, 0.6025], ["O", 0.7287, 0.6158, 0.6145], ["B", 0.545, 0.2156, 0.6294], ["O", 0.6074, 0.6033, 0.8759], ["N", 0.0727, 0.4485, 0.3347], ["N", 0.7461, 0.8672, 0.8082], ["N", 0.6149, 0.5793, 0.2664], ["La", 0.7362, 0.8297, 0.6393], ["N", 0.9967, 0.9072, 0.6666], ["O", 0.7023, 0.209, 0.7083], ["B", 0.809, 0.819, 0.3718], ["B", 0.5827, 0.4184, 0.4627], ["O", 0.0465, 0.5071, 0.7749], ["B", 0.7525, 0.0231, 0.5425], ["O", 0.3805, 0.7782, 0.5865], ["La", 0.3464, 0.0946, 0.4385], ["O", 0.1124, 0.0902, 0.4233], ["La", 0.3172, 0.8649, 0.3055], ["La", 0.7911, 0.057, 0.7568], ["B", 0.0275, 0.2748, 0.2475], ["N", 0.9988, 0.3587, 0.2232], ["N", 0.2486, 0.917, 0.7879], ["La", 0.9541, 0.9474, 0.4841], ["O", 0.7448, 0.8999, 0.5496], ["N", 0.6642, 0.4801, 0.509], ["O", 0.9211, 0.8152, 0.8346], ["B", 0.0159, 0.0443, 0.6692], ["O", 0.9862, 0.0484, 0.8066], ["O", 0.9587, 0.4086, 0.5561], ["B", 0.7852, 0.6052, 0.5005], ["O", 0.4458, 0.3408, 0.4632], ["O", 0.6926, 0.289, 0.6258], ["B", 0.2484, 0.0256, 0.8062], ["La", 0.2863, 0.4247, 0.4653], ["La", 0.7522, 0.6022, 0.7938], ["O", 0.484, 0.0812, 0.6203], ["O", 0.4053, 0.9575, 0.4878], ["B", 0.9603, 0.3869, 0.7884], ["B", 0.1631, 0.8864, 0.7408], ["O", 0.0548, 0.1145, 0.5484], ["B", 0.7763, 0.2879, 0.6655], ["O", 0.5125, 0.4919, 0.7693], ["B", 0.1947, 0.1805, 0.546], ["O", 0.4639, 0.5803, 0.5136], ["B", 0.7114, 0.348, 0.4282], ["N", 0.0267, 0.7692, 0.7355], ["B", 0.8342, 0.6244, 0.589], ["B", 0.9537, 0.4444, 0.225], ["N", 0.8487, 0.3833, 0.4408], ["O", 0.2656, 0.1174, 0.5337], ["N", 0.0648, 0.3786, 0.4294], ["O", 0.7337, 0.4113, 0.75], ["O", 0.8761, 0.2706, 0.8028], ["N", 0.7317, 0.6715, 0.3722], ["La", 0.6164, 0.0226, 0.3998], ["N", 0.7309, 0.1055, 0.3124], ["O", 0.4352, 0.8793, 0.8655], ["O", 0.7986, 0.7396, 0.7168], ["O", 0.5572, 0.9766, 0.7901], ["B", 0.125, 0.9024, 0.6619], ["O", 0.0915, 0.849, 0.4934], ["B", 0.1231, 0.1553, 0.8105], ["N", 0.2219, 0.5457, 0.6281], ["O", 0.4052, 0.6331, 0.8249], ["La", 0.5944, 0.8044, 0.8737], ["O", 0.8083, 0.9032, 0.4098], ["O", 0.8273, 0.3534, 0.3205], ["O", 0.0533, 0.1937, 0.2703], ["O", 0.8529, 0.1725, 0.4183], ["O", 0.2577, 0.7402, 0.3869], ["O", 0.5807, 0.8666, 0.32], ["La", 0.5064, 0.6397, 0.3326], ["N", 0.8762, 0.6991, 0.5397], ["O", 0.1331, 0.8131, 0.6298], ["B", 0.5404, 0.4521, 0.2534], ["N", 0.4631, 0.3203, 0.2441], ["N", 0.5385, 0.1235, 0.8552], ["O", 0.0971, 0.8231, 0.28], ["La", 0.0772, 0.6054, 0.6828], ["O", 0.3007, 0.6329, 0.2943], ["B", 0.9513, 0.4617, 0.3334], ["B", 0.5086, 0.9969, 0.8367], ["O", 0.9574, 0.5787, 0.3486], ["O", 0.2561, 0.3203, 0.5543], ["La", 0.0602, 0.6072, 0.4379], ["N", 0.4546, 0.6294, 0.6326], ["La", 0.499, 0.7909, 0.5087], ["O", 0.9115, 0.3518, 0.665], ["La", 0.2468, 0.7105, 0.8174], ["B", 0.0168, 0.7373, 0.5237], ["O", 0.4819, 0.2876, 0.6373], ["N", 0.6624, 0.4411, 0.4138], ["La", 0.502, 0.4651, 0.5773], ["O", 0.2826, 0.6408, 0.4624], ["B", 0.353, 0.6634, 0.6115], ["La", 0.4509, 0.973, 0.7093], ["N", 0.2705, 0.4717, 0.3666], ["O", 0.6828, 0.0345, 0.5013], ["B", 0.8853, 0.9042, 0.8187], ["B", 0.9162, 0.3066, 0.4298], ["O", 0.8347, 0.6553, 0.4509], ["O", 0.3356, 0.0642, 0.258], ["N", 0.2407, 0.1353, 0.8155], ["O", 0.9016, 0.0555, 0.6744], ["O", 0.6842, 0.2376, 0.2512], ["O", 0.4777, 0.7746, 0.4137], ["N", 0.2308, 0.9805, 0.699], ["O", 0.8844, 0.88, 0.3285], ["N", 0.068, 0.6497, 0.5326], ["B", 0.7426, 0.5883, 0.4091], ["La", 0.3364, 0.2478, 0.7129], ["B", 0.2211, 0.5297, 0.3252], ["B", 0.3999, 0.1901, 0.2513], ["O", 0.5106, 0.2067, 0.7409], ["O", 0.6179, 0.8874, 0.6981], ["B", 0.1283, 0.4193, 0.3811], ["O", 0.3034, 0.7268, 0.7288], ["N", 0.1181, 0.779, 0.8808], ["O", 0.4212, 0.0227, 0.3696], ["O", 0.5821, 0.3667, 0.854], ["O", 0.1583, 0.2861, 0.805], ["La", 0.4857, 0.6713, 0.7367], ["O", 0.3107, 0.4388, 0.6922], ["B", 0.6473, 0.2844, 0.737], ["B", 0.6303, 0.9806, 0.2902], ["La", 0.3901, 0.4128, 0.8405], ["O", 0.6113, 0.219, 0.4435], ["B", 0.9823, 0.5364, 0.5632], ["B", 0.3227, 0.5215, 0.6535], ["La", 0.2924, 0.9283, 0.5614], ["B", 0.9348, 0.8011, 0.7084], ["B", 0.5635, 0.2465, 0.8534], ["La", 0.9779, 0.1099, 0.3592], ["La", 0.0415, 0.281, 0.6091], ["La", 0.8596, 0.6687, 0.2912], ["B", 0.3397, 0.7189, 0.4186], ["H", 0.1217, 0.9084, 0.2638], ["H", 0.5229, 0.8787, 0.2226], ["H", 0.6981, 0.3262, 0.2439], ["H", 0.5775, 0.045, 0.222], ["H", 0.0535, 0.8049, 0.8623], ["H", 0.0679, 0.7248, 0.9124], ["H", 0.1967, 0.8667, 0.8945], ["H", 0.6371, 0.57, 0.9043]]}, "structure_after_r2scan": {"lattice_angstrom": [[11.424, 0.0, 0.0], [-5.712, 9.894, 0.0], [0.0, 0.0, 26.071]], "sites_fractional": [["W", 0.1102, 0.6864, 0.0545], ["Se", 0.7765, 0.3525, 0.9905], ["Se", 0.7762, 0.3496, 0.1193], ["W", 0.2767, 0.0185, 0.0545], ["Se", 0.9396, 0.6838, 0.9921], ["Se", 0.9438, 0.6869, 0.1193], ["W", 0.1095, 0.1846, 0.0541], ["Se", 0.7757, 0.851, 0.9901], ["Se", 0.7762, 0.8524, 0.1188], ["W", 0.2763, 0.5175, 0.0542], ["Se", 0.9431, 0.1853, 0.99], ["Se", 0.9428, 0.1841, 0.1182], ["W", 0.443, 0.8518, 0.0541], ["Se", 0.1094, 0.5185, 0.9903], ["Se", 0.1107, 0.5197, 0.1176], ["W", 0.4422, 0.3504, 0.0551], ["Se", 0.1097, 0.0176, 0.9901], ["Se", 0.11, 0.0189, 0.1187], ["W", 0.6102, 0.6847, 0.055], ["Se", 0.2771, 0.351, 0.99], ["Se", 0.2752, 0.351, 0.1188], ["W", 0.7763, 0.0182, 0.0539], ["Se", 0.4434, 0.6842, 0.9906], ["Se", 0.4426, 0.6847, 0.1185], ["W", 0.6096, 0.1851, 0.054], ["Se", 0.2773, 0.8529, 0.9906], ["Se", 0.2772, 0.8521, 0.1188], ["W", 0.776, 0.517, 0.0561], ["Se", 0.4426, 0.185, 0.9901], ["Se", 0.4433, 0.1844, 0.1187], ["W", 0.9426, 0.8526, 0.0547], ["Se", 0.6103, 0.5164, 0.9922], ["Se", 0.6086, 0.5176, 0.1196], ["W", 0.9428, 0.3513, 0.0545], ["Se", 0.6095, 0.0184, 0.9896], ["Se", 0.6097, 0.0183, 0.1176], ["O", 0.131, 0.1359, 0.661], ["La", 0.7649, 0.2667, 0.5228], ["O", 0.8448, 0.132, 0.5662], ["N", 0.5956, 0.9845, 0.2489], ["B", 0.7806, 0.2571, 0.3021], ["O", 0.9407, 0.547, 0.2301], ["O", 0.9101, 0.5385, 0.599], ["O", 0.7319, 0.5927, 0.6141], ["B", 0.5487, 0.1934, 0.6289], ["O", 0.6052, 0.5749, 0.8705], ["N", 0.1057, 0.4956, 0.3292], ["N", 0.7511, 0.8464, 0.8096], ["N", 0.6477, 0.6108, 0.2625], ["La", 0.733, 0.803, 0.6369], ["N", 0.9983, 0.8858, 0.668], ["O", 0.7042, 0.1874, 0.7073], ["B", 0.8291, 0.8393, 0.3726], ["B", 0.5986, 0.4247, 0.4592], ["O", 0.0436, 0.4786, 0.7726], ["B", 0.7556, 0.0156, 0.5421], ["O", 0.3783, 0.7728, 0.5869], ["La", 0.3611, 0.1033, 0.4397], ["O", 0.1286, 0.1105, 0.4305], ["La", 0.3509, 0.8951, 0.3042], ["La", 0.7875, 0.0244, 0.7549], ["B", 0.0483, 0.297, 0.2534], ["N", 0.016, 0.3689, 0.2224], ["N", 0.2401, 0.8869, 0.7931], ["La", 0.9579, 0.9475, 0.4865], ["O", 0.7485, 0.8921, 0.5498], ["N", 0.6758, 0.4808, 0.5068], ["O", 0.9195, 0.7866, 0.8362], ["B", 0.0113, 0.02, 0.6684], ["O", 0.9909, 0.0175, 0.8024], ["O", 0.9895, 0.4124, 0.5517], ["B", 0.794, 0.6097, 0.5006], ["O", 0.4613, 0.3469, 0.4578], ["O", 0.6953, 0.2588, 0.6228], ["B", 0.245, 0.9939, 0.8164], ["La", 0.292, 0.4184, 0.459], ["La", 0.753, 0.5812, 0.791], ["O", 0.4782, 0.0565, 0.627], ["O", 0.4079, 0.9598, 0.4859], ["B", 0.9584, 0.3577, 0.7854], ["B", 0.1572, 0.8631, 0.7455], ["O", 0.078, 0.0922, 0.5535], ["B", 0.7782, 0.2622, 0.6634], ["O", 0.5048, 0.4606, 0.7653], ["B", 0.2143, 0.1759, 0.5453], ["O", 0.4674, 0.5674, 0.5085], ["B", 0.7377, 0.3695, 0.4255], ["N", 0.0211, 0.7438, 0.7369], ["B", 0.8405, 0.6087, 0.5882], ["B", 0.9778, 0.4606, 0.2271], ["N", 0.8774, 0.4096, 0.4361], ["O", 0.3035, 0.1325, 0.5345], ["N", 0.0751, 0.3724, 0.4154], ["O", 0.7369, 0.3867, 0.7519], ["O", 0.8834, 0.2404, 0.8014], ["N", 0.7542, 0.6921, 0.3709], ["La", 0.6291, 0.0301, 0.4073], ["N", 0.7657, 0.1334, 0.3213], ["O", 0.4218, 0.8448, 0.8706], ["O", 0.7955, 0.719, 0.7159], ["O", 0.5498, 0.9394, 0.7961], ["B", 0.1289, 0.8854, 0.6655], ["O", 0.0963, 0.8499, 0.494], ["B", 0.1294, 0.1165, 0.8051], ["N", 0.229, 0.5372, 0.628], ["O", 0.396, 0.6002, 0.8221], ["La", 0.5857, 0.7735, 0.8685], ["O", 0.8225, 0.9192, 0.4115], ["O", 0.8586, 0.3819, 0.3249], ["O", 0.0761, 0.2223, 0.2798], ["O", 0.8611, 0.1844, 0.4386], ["O", 0.2827, 0.7596, 0.3855], ["O", 0.616, 0.8931, 0.3275], ["La", 0.5318, 0.6607, 0.3323], ["N", 0.8845, 0.6942, 0.5417], ["O", 0.1441, 0.8009, 0.6331], ["B", 0.5768, 0.4832, 0.2491], ["N", 0.5057, 0.3522, 0.2363], ["N", 0.528, 0.0895, 0.8594], ["O", 0.1317, 0.8594, 0.2781], ["La", 0.0748, 0.5856, 0.6811], ["O", 0.3384, 0.6711, 0.2906], ["B", 0.9799, 0.4984, 0.3321], ["B", 0.4975, 0.9621, 0.8415], ["O", 0.9792, 0.6125, 0.3472], ["O", 0.2573, 0.3145, 0.5488], ["La", 0.0812, 0.6347, 0.4356], ["N", 0.4632, 0.6231, 0.6234], ["La", 0.4986, 0.7749, 0.5114], ["O", 0.9139, 0.3292, 0.6628], ["La", 0.2396, 0.6793, 0.8171], ["B", 0.0249, 0.7374, 0.5249], ["O", 0.4923, 0.2726, 0.6335], ["N", 0.6834, 0.4581, 0.411], ["La", 0.5032, 0.444, 0.5723], ["O", 0.2889, 0.6402, 0.459], ["B", 0.3555, 0.6578, 0.61], ["La", 0.4456, 0.9498, 0.7126], ["N", 0.295, 0.4995, 0.3611], ["O", 0.6678, 0.0208, 0.5073], ["B", 0.889, 0.8783, 0.8188], ["B", 0.9342, 0.3212, 0.4291], ["O", 0.8426, 0.6721, 0.4522], ["O", 0.3752, 0.096, 0.2532], ["N", 0.2348, 0.1, 0.8308], ["O", 0.8945, 0.0277, 0.6722], ["O", 0.7076, 0.2581, 0.2595], ["O", 0.494, 0.78, 0.4164], ["N", 0.2277, 0.9606, 0.7052], ["O", 0.9106, 0.9052, 0.3312], ["N", 0.0833, 0.6557, 0.5324], ["B", 0.76, 0.606, 0.408], ["La", 0.3375, 0.2255, 0.7094], ["B", 0.2536, 0.5689, 0.3211], ["B", 0.4409, 0.2218, 0.2466], ["O", 0.513, 0.184, 0.7422], ["O", 0.6116, 0.8552, 0.7], ["B", 0.1501, 0.4439, 0.372], ["O", 0.2979, 0.7031, 0.7294], ["N", 0.0897, 0.7163, 0.8822], ["O", 0.4452, 0.0405, 0.37], ["O", 0.5702, 0.3326, 0.8573], ["O", 0.1794, 0.2394, 0.7815], ["La", 0.4712, 0.6373, 0.7324], ["O", 0.3298, 0.4124, 0.6744], ["B", 0.6496, 0.2606, 0.7372], ["B", 0.6689, 0.0078, 0.2976], ["La", 0.388, 0.3795, 0.8366], ["O", 0.6388, 0.2399, 0.4428], ["B", 0.0019, 0.5354, 0.5603], ["B", 0.3349, 0.5082, 0.6431], ["La", 0.2966, 0.9228, 0.5614], ["B", 0.9329, 0.7793, 0.7086], ["B", 0.5519, 0.2122, 0.8566], ["La", 0.9919, 0.1317, 0.3669], ["La", 0.0557, 0.2675, 0.6082], ["La", 0.8907, 0.7047, 0.2894], ["B", 0.3557, 0.7262, 0.4176], ["H", 0.1612, 0.9464, 0.2624], ["H", 0.5725, 0.8963, 0.2314], ["H", 0.7169, 0.3453, 0.253], ["H", 0.6278, 0.0604, 0.2232], ["H", 0.0329, 0.7539, 0.8648], ["H", 0.0332, 0.6552, 0.9112], ["H", 0.1689, 0.7974, 0.8994], ["H", 0.634, 0.5351, 0.8967]]}, "definitions": "The barrier for holes is the channel's valence edge less the insulator's, and that for electrons is the insulator's conduction edge less the channel's. By our own rule, the glass's valence edge passes over one filled level for every 20 anions, which in oxides usually puts it 0.2 to 0.7 eV under the highest, and with nitrogen can put it further. Its conduction edge passes over up to as many empty levels that are spread over fewer than ten atoms.", "run_times": ["r²SCAN and HSE06 on the channel in our DFT code, 2 runs (3 to 12 atoms): 24 to 45 s each on 16 vCPUs (AMD EPYC, Intel Xeon).", "melt, quench and vibrations of the glass with PET-MAD, 6 runs (115 atoms): 1,435 to 3,580 s each on 4 vCPUs (AMD EPYC, Intel Xeon).", "r²SCAN relaxation of the glass in our DFT code, 6 runs (115 atoms): 233 to 1,239 s each on 16 vCPUs (AMD EPYC, Intel Xeon).", "levels of the glass in our DFT code, once with HSE06 and twice with dielectric-dependent PBE0, 6 runs (115 atoms): 185 to 329 s each on 16 vCPUs (AMD EPYC).", "melt and quench of the film with PET-MAD, 16 runs (150 atoms): 1,401 to 4,315 s each on 4 vCPUs (AMD EPYC, Intel Xeon).", "relaxation of the sheet on the film with PET-MAD and D3, 16 runs (186 atoms): 376 to 852 s each on 4 vCPUs (AMD EPYC, Intel Xeon).", "r²SCAN+rVV10 relaxation of the stack in our DFT code, 16 runs (186 atoms): 89 to 483 s each on 16 vCPUs (AMD EPYC, Intel Xeon)."]}